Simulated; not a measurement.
{"formula": "La3CuO6", "space_group": "P2/m", "property": "pair of antisites", "of": {"defect": "Cu and La on each other's sites", "ends_as": "another defect, in which an exchanged atom lies far from the site that it was given", "charge": 0}, "method": {"name": "r²SCAN supercell, relaxed in a fixed cell", "program": "dft", "known_error": "It wasn't checked against measurement; in our tests larger cells changed it by up to 0.52 eV, and may change it by more where the two atoms aren't neighbours or leave their sites."}, "notes": ["Two nearby atoms of unlike elements, from among Cu and La, were exchanged in a supercell of 60 atoms that repeats every 10.3 Å, and all atoms were relaxed in the fixed cell.", "Only the neutral defect was calculated, though in a crystal with a gap a charged one may cost less.", "An element's sites are numbered in the order in which the structure lists them.", "The remaining notes are on the crystal's structure and ground state.", "In our tests on oxides and fluorides of Cu or Ag that is beyond divalent, the gap in r²SCAN was typically 45 to 65% narrower than HSE06's, which may itself be too wide."], "values": {"energy_to_exchange_two_nearby_atoms_eV": 0.94}, "structure": {"cell": {"a": 3.983, "b": 5.605, "c": 6.849, "beta": 103.64}, "sites": [["La", "1a", 0, 0, 0], ["La", "2n", 0.3857, 0.5, 0.7191], ["Cu", "1c", 0, 0, 0.5], ["O", "2j", 0.5, 0.2546, 0], ["O", "4o", 0.1296, 0.237, 0.3439]], "relaxed_in": "r²SCAN", "starting_structure": "a calculated one, made by putting other elements into a structure from the Materials Project or the Crystallography Open Database and relaxing it with the learned potential PET-OMat"}, "ground_state": {"method": "r²SCAN", "program": "dft", "energy_above_hull_meV_per_atom": 2, "magnetic_order": "none"}, "notes_on_the_results": {"notes": ["The cheapest pair is Cu–La2 (3.37 Å), whose exchange takes 0.94 eV.", "The exchanged La ends 1.1 Å and the exchanged Cu ends 1.1 Å from the site that it was given, so the energy is that of what the swap turns into, and not of a plain pair of antisites. The distances that shorten by 0.4 Å or more, to under 3.6 Å, are 2 Cu–O from 2.32 to 1.83 Å, 2 Cu–O from 2.48 to 1.85 Å, 1 La–O from 3.63 to 2.53 Å, 3 Cu–La from 3.96 to 3.23 Å, 1 Cu–La from 3.74 to 3.23 Å, 1 La–O from 3.63 to 2.67 Å and 6 more, which may include new bonds. In all, 1 Cu and 1 La move by 1.1 Å.", "The crystal's gap in r²SCAN is 1.13 eV, and the swap leaves no level deep in it, and no free electrons or holes.", "A learned potential (PET-OMat) gave DFT its first guess, and found no other low minimum by pushing the atoms around this pair, leaving aside any in which it goes back. A further pair was relaxed only with that potential, which puts Cu–La1 (3.42 Å) higher, though it can misrank them.", "The remaining notes are on the crystal's structure and ground state.", "The crystal's relaxation began in space group P-1 with 10 atoms in the primitive cell, and ended within 0.03 Å of the higher symmetry of space group P2/m."]}, "run_times": {"this_property": ["The learned potential PET-OMat, relaxations of a supercell with an antisite pair (60 atoms, 2 defect positions): 42 s on 16 vCPUs (AMD EPYC).", "r²SCAN relaxation in a fixed cell, 2 runs (60 atoms, 9 k-points, 5 steps): 38 to 59 s each on 16 vCPUs (Intel Xeon).", "r²SCAN single point, 3 runs (60 atoms): from 33 s to 56 s (both of those: 9 k-points, spin-polarised) on 16 vCPUs (Intel Xeon), summing to 2.2 min.", "r²SCAN single point, 2 runs (10 atoms): 8 s (54 k-points) and 19 s (96 k-points) on 4 vCPUs (Intel Xeon).", "Together these used 74 vCPU-minutes.", "Its runs, timed or not, include those on the perfect crystal."]}}